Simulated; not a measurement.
{"formula": "Hf2Zr2C3", "space_group": "C2/m", "property": "electron–phonon coupling and superconductivity", "method": {"name": "Harmonic phonons and their coupling to the electrons by linear response in PBEsol, with spin–orbit coupling, and then the isotropic Eliashberg equations, with an assumed μ* of 0.13, the conventional value (arXiv:cond-mat/9604124), which we take at the phonons' root mean square energy", "program": "dft", "known_error": "In our tests on 11 heavy superconductors it gave 0.4 to 3.4 times the measured transition temperatures, and typically 0.8 times."}, "notes": ["The mesh of phonons stands for a supercell 11 Å wide. The electrons' smearing of 0.4 eV, with which the phonons were calculated, can hide a weak charge-density wave. For the sums over the Fermi surface, the phonons and their coupling were interpolated onto a much denser mesh.", "With an eighth of the points on the mesh for the Fermi surface, λ comes out within 1%. The full mesh's density of states is within 3% of the converged one. The phonons' own mesh wasn't refined. At q = (0, 0, 0.5), q = (0.5, 0.5, 0) and q = (1, 0, −0.5) in the reciprocal axes of the cell that is given, where a distortion would double the primitive cell, the phonons are merely interpolated, so an instability there could be missed.", "A transition temperature of zero means that none was found down to 0.1 K.", "It's in PBEsol since we don't run r²SCAN's linear response with spin–orbit coupling."], "caution": "Some of these results are doubtful; see the notes after them.", "values": {"electron_phonon_coupling_lambda": 0.3, "lambda_by_the_element_that_moves": {"Hf": 0.08, "Zr": 0.09, "C": 0.12}, "three_lowest_branches_share_of_lambda_percent": 15, "most_strongly_coupled_share_of_the_zone_that_gives_half_of_lambda_percent": 45, "superconducting_temperature_K": 0.0, "superconducting_temperature_at_other_mu_star_K": {"0.10": 0.16, "0.16": 0}, "superconducting_temperature_anisotropic_K": 0.0, "sommerfeld_coefficient_with_phonon_enhancement_mJ_per_K2_per_mol_of_formula_units": 7.4, "states_of_both_spins_at_fermi_level_per_eV_per_atom": 0.35, "plasma_energy_eV": 3.6, "root_mean_square_fermi_speed_1e6_m_per_s": 0.46, "coupling_weighted_logarithmic_mean_phonon_energy_meV": 34, "coupling_weighted_root_mean_square_phonon_energy_meV": 47, "lambda_times_mean_square_phonon_energy_meV2": 660, "phonon_energy_below_which_half_of_lambda_lies_meV": 29, "highest_phonon_energy_meV": 79}, "structure": {"cell": {"a": 10.911, "b": 3.314, "c": 5.735, "beta": 99.52}, "sites": [["Hf", "4i", 0.3741, 0, 0.1098], ["Zr", "4i", 0.1329, 0, 0.3683], ["C", "2a", 0, 0, 0], ["C", "4i", 0.2508, 0, 0.7507]], "relaxed_in": "r²SCAN", "starting_structure": "a calculated one from the Alexandria database"}, "ground_state": {"method": "r²SCAN", "program": "dft", "energy_above_hull_meV_per_atom": 20, "magnetic_order": "none"}, "notes_on_the_results": {"notes": ["The values aren't for the structure given, but for the one to which it relaxes again in PBEsol without spin–orbit coupling, where its volume is 2.5% smaller."]}, "run_times": {"this_property": ["PBEsol single point, 2 runs (7 atoms): 4 s (96 k-points) and 17 s (972 k-points) on 4 vCPUs.", "PBEsol relaxation (7 atoms, 432 k-points, 6 steps): 43 s on 4 vCPUs (Intel Xeon Platinum 8124M).", "PBEsol+SOC DFPT electron–phonon coupling with its ground state, Boltzmann resistivity and Eliashberg equations (7 atoms, 324 k-points, 12-point q-mesh, 6,144-point fine k- and q-mesh): 9.6 h on 60 vCPUs (Intel Xeon).", "Together these used 579 vCPU-hours."]}}